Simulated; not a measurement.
{"formula": "CaMgVO4F", "space_group": "C2/c", "property": "dielectric response", "method": {"name": "r²SCAN perturbation theory, at 0 K", "program": "dft", "known_error": "In our tests against measurements, in r²SCAN, electronic permittivities under 5, in transition metals' compounds, were typically 10% off (4 crystals), and static ones under 20 were 4% off (85, mostly measured at room temperature)."}, "notes": ["The indices and the reflectance, at normal incidence, hold well below the gap and above the vibrations, and the polarisability is by Clausius and Mossotti's relation. A single permittivity is a mean over directions, and the single index and the reflectance follow from the mean electronic permittivity. The principal indices are listed lowest first, and the birefringence is their spread.", "Tensors have x along a and y in the plane of a and b, and a Born tensor is that of the atom at its site's listed position, with a row for each direction of the field. An element's sites are numbered in the structure's order.", "The listed frequencies are harmonic, at Γ and transverse, with each degenerate set given once. Stability away from Γ wasn't calculated.", "The remaining notes are on the crystal's structure and ground state.", "In our tests on thirteen oxides of pentavalent V, the gap in r²SCAN was from 13% narrower than the measured one to 30% wider, and more often wider."], "structure": {"cell": {"a": 6.757, "b": 8.973, "c": 7.105, "beta": 113.65}, "sites": [["Ca", "4e", 0, 0.331, 0.25], ["Mg", "4a", 0, 0, 0], ["V", "4e", 0, 0.6793, 0.25], ["O", "8f", 0.115, 0.2136, 0.6196], ["O", "8f", 0.1809, 0.4389, 0.9194], ["F", "4e", 0, 0.0807, 0.25]], "relaxed_in": "r²SCAN", "starting_structure": "a calculated one from the Open Quantum Materials Database"}, "values": {"static_permittivity": 11.7, "electronic_permittivity": 3.17, "ionic_permittivity": 8.52, "refractive_index": 1.78, "principal_refractive_indices": [1.754, 1.78, 1.81], "birefringence": 0.056, "reflectance_below_the_gap": 0.079, "electronic_polarisability_Å3_per_formula_unit": 9.89, "static_permittivity_tensor": [[10.3, 0, -3.7], [0, 8.85, 0], [-3.7, 0, 15.9]], "electronic_permittivity_tensor": [[3.15, 0, -0.04], [0, 3.28, 0], [-0.04, 0, 3.09]], "born_charges_e": [{"site": "Ca", "mean": 2.52, "tensor": [[2.59, 0, -0.06], [0, 2.67, 0], [-0.35, 0, 2.3]]}, {"site": "Mg", "mean": 2.37, "tensor": [[2.28, 0.52, -0.01], [0.36, 2.64, -0.08], [0.63, -0.23, 2.2]]}, {"site": "V", "mean": 3.33, "tensor": [[3.22, 0, -0.12], [0, 3.47, 0], [-0.14, 0, 3.28]]}, {"site": "O1", "mean": -1.82, "tensor": [[-2.12, 0.88, 0.58], [0.91, -1.73, -0.58], [0.52, -0.5, -1.61]]}, {"site": "O2", "mean": -1.65, "tensor": [[-1.38, -0.58, -0.59], [-0.51, -1.93, -0.59], [-0.61, -0.64, -1.63]]}, {"site": "F", "mean": -1.28, "tensor": [[-1.09, 0, 0.21], [0, -1.46, 0], [0.04, 0, -1.3]]}], "infrared_active_frequencies_cm-1": [92, 136, 145, 189, 218, 231, 243, 256, 283, 297, 311, 332, 341, 377, 378, 402, 418, 432, 509, 581, 803, 812, 852, 892], "permittivity_that_each_adds": [3.86, 0.05, 0.21, 0.53, 0.13, 0.39, 0.39, 0.05, 0.22, 0.54, 0.03, 0.41, 0.5, 0.21, 0.14, 0.02, 0.01, 0.0, 0.04, 0.12, 0.26, 0.2, 0.17, 0.04], "other_optical_frequencies_cm-1": [51, 121, 123, 141, 190, 227, 227, 234, 251, 251, 331, 364, 382, 390, 425, 457, 488, 815, 816, 882, 895], "highest_polar_longitudinal_frequency_cm-1": 941}, "ground_state": {"method": "r²SCAN", "program": "dft", "energy_above_hull_meV_per_atom": 0, "magnetic_order": "none"}, "notes_on_the_results": {"notes": ["Of the 8.52 that the ions add to the mean permittivity, 3.86 comes from the vibration at 92 cm⁻¹ (kinetic energy 76% Ca and 11% O). The polar vibrations' mean frequency, weighted by what each adds and taken over inverse squares, is 127 cm⁻¹.", "The lowest optical vibration's kinetic energy is 61% Ca and 30% O, and the highest one's 68% O and 30% V.", "The structure's symmetry forbids piezoelectricity."]}, "run_times": {"this_property": ["r²SCAN DFPT Γ-point phonons, permittivity and Born charges with their ground state (16 atoms, 48 k-points, further k-points of its own for the field's response): 47 s on 16 vCPUs (Intel Xeon)."]}}